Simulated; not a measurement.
{"formula": "Y2MgIr2", "space_group": "Immm", "property": "relaxed structure and formation energy", "method": {"name": "r²SCAN", "program": "our DFT code", "known_error": "On alloys and other crystals with few anions or none in our tests, it missed measured formation enthalpies by 0.05 eV per atom and volumes by 1.5% on average. Its competing phases and elements may have used one too. Put on one zero, their energies agreed within 0.13 meV per atom in nine of ten, but about one magnetic run in fifty ended in another state."}, "notes": ["A learned potential took the relaxation's first steps, and DFT finished it. No distortion of lower symmetry was looked for, except any that an order of spins or orbitals brings, so the crystal may be unstable against one.", "The values with spin–orbit coupling rest on a further run, with no atom moved. All the others leave it out. In our tests on six compounds, our DFT code and VASP differed by 0.01 eV per atom on average in the coupling's effect on the formation energy.", "The hull is built from a list of measured and predicted phases of these elements, in the same method. Most of those were relaxed by a learned potential and then loosely by DFT, which in a few left the potential's cell as it was.", "In our tests the cohesive energies of 22 transition metals missed by 0.4 eV per atom on average, and a compound carries its elements' errors in proportion.", "The states at the Fermi level are averaged over about 0.1 eV.", "The formation energy is relative to hcp Y (ferromagnetic in r²SCAN, unlike the real metal; the moments lower it by about 40 meV per atom), hcp Mg and fcc Ir.", "Our list of phases has no other structure of this formula, so none was compared."], "structure": {"cell": {"a": 4.253, "b": 5.917, "c": 8.297}, "sites": [["Y", "4i", 0, 0, 0.2954], ["Mg", "2b", 0, 0.5, 0.5], ["Ir", "4g", 0, 0.2776, 0]], "relaxed_in": "r²SCAN", "before_relaxation": {"source": "a calculated one from the Alexandria database", "space_group": "Immm", "cell": {"a": 4.289, "b": 5.94, "c": 8.325}, "sites": [["Y", "4i", 0, 0, 0.2955], ["Mg", "2b", 0, 0.5, 0.5], ["Ir", "4g", 0, 0.2767, 0]]}}, "values": {"formation_energy_eV_per_atom": -0.801, "energy_above_hull_meV_per_atom": 0, "cohesive_energy_eV_per_atom": 5.64, "band_gap_eV": 0.0, "states_at_fermi_level_per_eV_per_atom": 0.46, "unenhanced_sommerfeld_coefficient_mJ_per_K2_per_mol_of_atoms": 1.08, "density_g_per_cm3": 9.33, "volume_Å3_per_atom": 20.88, "magnetic_order": "none", "formation_energy_with_spin_orbit_eV_per_atom": -0.789, "band_gap_with_spin_orbit_eV": 0.0, "states_at_fermi_level_with_spin_orbit_per_eV_per_atom": 0.43, "dimensions_of_bonding": 3, "is_polar": false, "nearest_neighbours_Å": {"Ir–Ir": 2.63, "Mg–Ir": 2.69, "Y–Ir": 2.95}, "neighbours": {"Y": "6 Ir (2 at 2.95 and 4 at 3.02 Å), 4 Mg (2 at 3.24 and 2 at 3.41 Å) and 1 Y at 3.40 Å", "Mg": "4 Ir at 2.69 Å and 8 Y (4 at 3.24 and 4 at 3.41 Å) [distorted icosahedron]", "Ir": "1 Ir at 2.63 Å, 2 Mg at 2.69 Å and 6 Y (2 at 2.95 and 4 at 3.02 Å)"}, "lowest_mixture_of_other_formulas": [{"formula": "YMgIr", "space_group": "Pnma", "share_of_atoms": 0.6, "formation_energy_eV_per_atom": -0.714, "structure_is_from": "OQMD"}, {"formula": "Y4Ir3", "space_group": "R-3m", "share_of_atoms": 0.28, "formation_energy_eV_per_atom": -0.859, "structure_is_from": "Alexandria"}, {"formula": "YIr2", "space_group": "Fd-3m", "share_of_atoms": 0.12, "formation_energy_eV_per_atom": -0.872, "structure_is_from": "the Materials Project"}], "energy_above_that_mixture_meV_per_atom": -27}, "notes_on_the_results": {"notes": ["The relaxed crystal is itself among the listed phases, one from Alexandria.", "No lower state came from starting with parallel spins."]}, "run_times": {"relaxation_and_ground_state": ["The learned potential PET-MAD, first guess at the structure, which DFT may not use (5 atoms): 10 s on 4 vCPUs (Intel Xeon).", "Our DFT code, r²SCAN single point, 4 runs (5 atoms): from 3 s (288 k-points, light settings) to 15 s (288 k-points, spin-polarised, light settings) on 4 vCPUs (Intel Xeon), summing to 33 s.", "Our DFT code, r²SCAN single point (5 atoms, 864 k-points): 6 s on 16 vCPUs (Intel Xeon).", "Our DFT code, r²SCAN relaxation (5 atoms, 500 k-points, 7 steps): 6 s on one H100 GPU.", "Our DFT code, r²SCAN relaxation (5 atoms, 864 k-points, 6 steps): 29 s on 16 vCPUs (Intel Xeon).", "Our DFT code, r²SCAN single point with band energies (5 atoms, 576 k-points, bands at 331 k-points): 3 s on one H100 GPU.", "Our DFT code, r²SCAN single point with density of states (5 atoms, 256 k-points, 2,048-point k-mesh for the density of states): 6 s on 4 vCPUs (AMD EPYC 9R45).", "Our DFT code, r²SCAN+SOC single point with density of states (5 atoms, 256 k-points, 2,048-point k-mesh for the density of states): 3 s on one H100 GPU.", "Together these used 13 vCPU-minutes and 12 s of an H100."]}}